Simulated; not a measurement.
{"formula": "ScNi", "space_group": "Pm-3m", "property": "relaxed structure and ground state", "method": {"name": "r²SCAN", "program": "VASP 6.6.1", "in_general": "The crystal is relaxed with density functional theory in VASP, a plane-wave PAW code, using r²SCAN, a meta-GGA functional, with spin. DFT starts from a learned potential's guess (PET-MAD or PET-OMat) where that lies near the starting structure, and from the starting structure too where the guess goes far. A few collinear magnetic orders are tried wherever a moment survives, and the relaxation keeps the starting symmetry unless such an order lowers it. All this is at 0 K, for perfectly ordered crystals, without zero-point energy, spin–orbit coupling, a Hubbard U or long-range dispersion forces. VASP gives the energies, forces and stresses, and our own optimiser moves the atoms and the cell, with the stress corrected for the finite cutoff."}, "structure": {"cell": {"a": 3.146}, "sites": [["Sc", "1a", 0, 0, 0], ["Ni", "1b", 0.5, 0.5, 0.5]], "relaxed_in": "r²SCAN", "starting_structure": "a measured one from the Crystallography Open Database", "before_relaxation": {"space_group": "Pm-3m", "cell": {"a": 3.171}, "sites": [["Sc", "1a", 0, 0, 0], ["Ni", "1b", 0.5, 0.5, 0.5]]}}, "values": {"volume_Å3_per_atom": 15.57, "density_g_per_cm3": 5.53, "formation_energy_eV_per_atom": -0.464, "cohesive_energy_eV_per_atom": 4.79, "band_gap_eV": 0.0, "magnetic_order": "none"}, "measured": ["Measured at an unlisted temperature: a = 3.171 Å (Transactions of the Metallurgical Society of AIME 224, 1082, 1962; COD 1523178). The relaxed volume is 2.4% smaller."], "notes_on_the_results": {"notes": ["Relaxed ScNi: space group Pm-3m, 2 atoms in the primitive cell, 15.57 Å³ per atom, 5.53 g/cm³", "Neighbours: Sc has 8 Ni at 2.72 Å and 6 Sc at 3.15 Å. Ni has 8 Sc at 2.72 Å and 6 Ni at 3.15 Å.", "Formation energy: −0.464 eV per atom, from hcp Sc (space group P6_3/mmc, ferromagnetic in r²SCAN, unlike the real metal; the moments lower it by about 40 meV per atom) and ferromagnetic fcc Ni (space group Fm-3m).", "Cohesive energy: 4.79 eV per atom, from free atoms. The elements' own are Sc 4.02, Ni 4.63. These all leave out spin–orbit coupling, which usually lowers a free atom's energy more than a bound one's, and so would probably lower the crystal's cohesive energy by up to about 0.05 eV per atom.", "Magnetism: no moments. No lower state came from starting with parallel or opposed spins. The first, coarse run had moments, which died in the relaxation.", "Band gap (r²SCAN): none, so it is a metal. The density of states at the Fermi level, averaged over about 0.1 eV, is 0.65 per eV per atom."]}, "run_times": {"this_calculation": ["VASP, r²SCAN single point, 10 runs (light settings): from 26 s (2 atoms, 1,372 k-points) to 5.2 min (4 atoms, 864 k-points, spin-polarised) on 4 vCPUs, summing to 16 min.", "The learned potential PET-OMat, finite-difference Hessian to precondition DFT's relaxation, 3 runs (2 atoms): 5 to 7 s each on 4 vCPUs (AMD EPYC), summing to 18 s.", "VASP, r²SCAN relaxation, 3 runs (2 atoms, 2 steps): from 1.7 min (3,456 k-points) to 2.1 min (1,458 k-points, spin-polarised) on 4 vCPUs (Intel Xeon), summing to 5.7 min.", "VASP, r²SCAN single point with band energies (2 atoms, 1,372 k-points, bands at 140 k-points): 71 s on 4 vCPUs (AMD EPYC).", "Together these used 93 vCPU-minutes."]}}